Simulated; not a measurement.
{"formula": "CoRh2S4", "space_group": "Fd-3m", "property": "magnetic ground state among collinear orders", "method": {"name": "r²SCAN", "program": "dft", "known_error": "On insulators without a U in our tests, it told rightly whether a magnet has a net moment or is an antiferromagnet in 124 of 135, missed measured ordered moments by 0.4 μB on average, and gave an order to 9 of 22 that really have none."}, "notes": ["The moments are spins alone, and a site's is that within a sphere whose radius is about 0.4 of its atom's shortest bond.", "r²SCAN's large moments can open a gap in a chalcogenide or pnictide of Fe, Co or Ni that is really a metal, as FeSe is, though a real gap may also be over twice as wide."], "caution": "Some of these results are doubtful; see the notes after them.", "structure": {"origin_choice": 2, "cell": {"a": 9.821}, "sites": [["Co", "8a", 0.125, 0.125, 0.125], ["Rh", "16d", 0.5, 0.5, 0.5], ["S", "32e", 0.2589, 0.2589, 0.2589]], "relaxed_in": "r²SCAN", "starting_structure": "a calculated one from the Materials Project"}, "values": {"magnetic_order": "antiferromagnetic", "kind_of_order_is_decided_in_this_method": true, "net_moment_μB_per_formula_unit": 0.0, "site_moments_μB": {"Co": [2.11, -2.11]}, "list_of_orders": [{"order": "the ground state's order (spins opposed in all of the Co–Co pairs at 4.27 Å)", "energy_meV_per_magnetic_atom": -97}, {"order": "spins opposed in 3/4 of the Co–Co pairs at 4.27 Å", "energy_meV_per_magnetic_atom": -59}, {"order": "spins opposed in half of the Co–Co pairs at 4.27 Å", "energy_meV_per_magnetic_atom": -52}, {"order": "spins opposed in 1/4 of the Co–Co pairs at 4.27 Å", "energy_meV_per_magnetic_atom": -33}, {"order": "parallel spins", "energy_meV_per_magnetic_atom": 0}]}, "measured": ["The measured magnetic order of its Co atoms is antiferromagnetic (quoted by Ji et al., arXiv:2410.15327, 2024).", "A real order can be non-collinear, or repeat over a longer distance than any of the few arrangements that are calculated."], "ground_state": {"method": "r²SCAN", "program": "dft", "energy_above_hull_meV_per_atom": 0}, "notes_on_the_results": {"notes": ["By their coarse meshes of k-points, the list's energies can be several meV off.", "Spins are opposed in all of the Co–Co pairs at 4.25 Å. The spins form alternating (100) layers, 2.5 Å apart.", "This is the lowest state found from six collinear starts. The list's distances and energies, per Co, are from rougher runs with fewer k-points, on the structure relaxed from parallel spins. With the two compared states relaxed and with the full k-points, this state lies 101 meV per Co below parallel spins. The list leaves out the state without moments, which lies at +971."]}}